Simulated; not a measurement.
{"formula": "Na3AgO2", "space_group": "Ibam", "property": "relaxed structure and formation energy", "method": {"name": "r²SCAN", "program": "dft", "known_error": "On oxides and halides in our tests, it missed measured formation enthalpies by 0.07 eV per atom and volumes by 1% on average. Its competing phases and elements may have used any of our builds. Put on one zero, their energies agreed within 0.13 meV per atom in nine of ten, but about one magnetic run in fifty ended in another state."}, "notes": ["A learned potential took the relaxation's first steps, and DFT finished it. No distortion of lower symmetry was looked for, except any that an order of spins or orbitals brings, so the crystal may be unstable against one.", "The hull is built from a list of measured and predicted phases of these elements, in the same method. Most of those were relaxed by a learned potential and then loosely by DFT, which in a few left the potential's cell as it was.", "In our tests the cohesive energies of 22 transition metals missed by 0.4 eV per atom on average, and a compound carries its elements' errors in proportion.", "A label such as Na1 counts that element's sites, in the structure's order.", "The formation energy is relative to bcc Na, fcc Ag and O₂ molecules.", "r²SCAN puts Cu's and Ag's filled d levels too high, so such a compound's gap is typically 0.8 to 1.5 eV too narrow, and can close."], "structure": {"cell": {"a": 5.432, "b": 10.843, "c": 5.882}, "sites": [["Na", "4a", 0, 0, 0.25], ["Na", "8g", 0, 0.2604, 0.25], ["Ag", "4d", 0.5, 0, 0], ["O", "8j", 0.2258, 0.1353, 0]], "relaxed_in": "r²SCAN", "before_relaxation": {"source": "a measured one from the Crystallography Open Database", "space_group": "Ibam", "cell": {"a": 5.463, "b": 10.926, "c": 5.926}, "sites": [["Na", "4a", 0, 0, 0.25], ["Na", "8g", 0, 0.2595, 0.25], ["Ag", "4d", 0.5, 0, 0], ["O", "8j", 0.2265, 0.1344, 0]]}}, "values": {"formation_energy_eV_per_atom": -1.162, "energy_above_hull_meV_per_atom": 0, "cohesive_energy_eV_per_atom": 3.13, "band_gap_eV": 1.53, "gap_is_direct": false, "least_direct_gap_eV": 1.7, "density_g_per_cm3": 4.0, "volume_Å3_per_atom": 14.44, "magnetic_order": "none", "dimensions_of_bonding": 3, "is_polar": false, "nearest_neighbours_Å": {"Ag–O": 2.09, "Na–O": 2.35}, "neighbours": {"Na1": "4 O at 2.41 Å [NaO₄ tetrahedron, angles 105 to 119°]", "Na2": "4 O (2 at 2.35 and 2 at 2.38 Å) [NaO₄ tetrahedron, angles 102 to 123°]", "Ag": "2 O at 2.09 Å (180° apart) and 2 Ag at 2.94 Å", "O": "1 Ag at 2.09 Å and 6 Na (2 at 2.35, 2 at 2.38 and 2 at 2.41 Å)"}, "shortest_distances_of_other_pairs_Å": {"Na–Na": 2.73, "Na–Ag": 2.99}, "lowest_mixture_of_other_formulas": [{"formula": "Na2O", "space_group": "Fm-3m", "share_of_atoms": 0.5, "formation_energy_eV_per_atom": -1.356, "structure_is_from": "the Materials Project"}, {"formula": "NaAgO", "space_group": "I4/mmm", "share_of_atoms": 0.5, "formation_energy_eV_per_atom": -0.904, "structure_is_from": "the Materials Project"}], "energy_above_that_mixture_meV_per_atom": -32}, "measured": ["Measured at an unlisted temperature: a = 5.463 Å, b = 10.926 Å and c = 5.926 Å (Klassen and Hoppe, Zeitschrift für anorganische und allgemeine Chemie, 1982; COD 1509475). The relaxed volume is 2.1% smaller. In the measured cell, the relaxed fractional coordinates put every atom within 0.02 Å of its measured place.", "Measured: volume 14.68 Å³/atom (diffraction).", "Measured: volume 14.74 Å³/atom (diffraction)."], "notes_on_the_results": {"notes": ["Through its 4 O, Na1 shares edges with 4 Na, and corners with 12 Na (Na–O–Na 103 to 170°). Through its 4 O, Na2 shares edges with 5 Na, and corners with 10 Na (Na–O–Na 103 to 170°). That count leaves out Ag.", "Learned potentials relaxed some other structures of this formula and put them higher, and DFT didn't calculate them, so one may still be lower. The nearest is in space group P4_2/mnm, and is estimated to lie about 40 meV per atom higher.", "The relaxed crystal is itself among the listed phases, one from the Materials Project, and the Materials Project or the COD lists a sample in its space group.", "No moments survive from a start with parallel spins.", "The band gap is indirect, from the zone-boundary point k = (0, 1, 0) to Γ. The least direct gap lies at Γ. Here k is in the reciprocal axes of the conventional cell."]}, "run_times": {"relaxation_and_ground_state": ["r²SCAN single point, 2 runs (12 atoms): 7 s (240 k-points) and 13 s (72 k-points, spin-polarised) on 4 vCPUs.", "r²SCAN relaxation (12 atoms, 72 k-points, 5 steps): 7 s on 4 vCPUs (AMD EPYC).", "r²SCAN single point with band energies, 2 runs (12 atoms, 72 k-points): 7 s (bands at 8 k-points) and 12 s (bands at 76 k-points) on 4 vCPUs (AMD EPYC).", "Together these used 3.1 vCPU-minutes."]}}